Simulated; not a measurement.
{"formula": "Ge2Sb2Te5", "space_group": "Cm", "property": "Seebeck coefficient against doping and temperature", "of": {"carriers": "electrons"}, "method": {"name": "Boltzmann equation at a constant relaxation time, on HSE06's bands with spin–orbit coupling, as our own script fitted them to its levels and r²SCAN's", "program": "The DFT code and BoltzTraP2 26.3.1", "known_error": "In our tests on five undoped semimetals at 300 K, it had the wrong sign in two, and missed the measured coefficients by 8 to 79 μV/K, while it gave another, Fe₂VAl, a false gap of about 1 eV. In later tests with the DFT code on ScAs and WSi₂, whose bands overlap by over 1 eV, it had the right signs, and missed their small coefficients by up to 7 μV/K. Our only test on a doped crystal whose bands overlap by over 0.1 eV in r²SCAN was Cu₃SbSe₄, which is really a semiconductor, and there it missed measured coefficients by up to 370 μV/K."}, "notes": ["BoltzTraP2 interpolated the bands from 785 k-points that symmetry leaves distinct, and misses further points near the edges by about 11 meV.", "Each mass is that of one parabolic band with as many electrons and the same conductivity or Seebeck coefficient. Those are of the electrons alone, and count the undoped crystal's own among them.", "While one sign of carrier conducts, the coefficient depends on how the relaxation time changes with energy, and not on its length. The second set of values has scattering in proportion to the density of states, which in doped crystals missed measurements by more, nearly always falling short, and sometimes had the wrong sign. Among undoped semimetals it had the measured sign in CoSi, NbP, NbAs, TaAs and ScAs, but on r²SCAN's bands not in Fe₂VAl.", "Doping only moves the Fermi level in the static crystal's bands, which is crude at 10²¹ per cm³. Phonon drag and polarons are left out, and whether the crystal can be so doped or so heated isn't calculated."], "caution": "Some of these results are doubtful; see the notes after them.", "structure": {"cell": {"a": 13.703, "b": 6.035, "c": 9.691, "beta": 136.11}, "sites": [["Ge", "2a", 0, 0, 0], ["Ge", "2a", 0.208, 0, 0.8004], ["Sb", "2a", 0.3817, 0, 0.5731], ["Sb", "2a", 0.5973, 0, 0.4206], ["Te", "2a", 0.079, 0, 0.4054], ["Te", "2a", 0.2747, 0, 0.1896], ["Te", "2a", 0.4848, 0, 0.0058], ["Te", "2a", 0.6879, 0, 0.8102], ["Te", "2a", 0.891, 0, 0.6189]], "relaxed_in": "r²SCAN+rVV10", "starting_structure": "a calculated one from the Materials Project"}, "values": {"net_doping_per_cm3": [1e+18, 1e+19, 1e+20, 1e+21], "seebeck_coefficient_microvolt_per_K": {"300 K": [-25, -37, -60, -14], "600 K": [-37, -45, -88, -36], "900 K": [-41, -46, -80, -56]}, "seebeck_coefficient_with_scattering_by_density_of_states_microvolt_per_K": {"300 K": [-53, -53, -2, -28], "600 K": [-52, -50, -28, -33], "900 K": [-52, -51, -43, -33]}, "seebeck_coefficient_by_axis_microvolt_per_K": {"best conducting": {"300 K": [-67, -71, -62, -15], "600 K": [-91, -95, -103, -36], "900 K": [-97, -99, -112, -54]}, "second": {"300 K": [132, 132, -54, -5], "600 K": [164, 162, 10, -27], "900 K": [162, 160, 112, -64]}, "third": {"300 K": [19, 8, -18, -16], "600 K": [65, 56, 62, -43], "900 K": [98, 94, 63, -75]}}, "conductivity_over_relaxation_time_1e18_per_ohm_m_s": {"300 K": [11, 12, 25, 110], "600 K": [18, 18, 26, 110], "900 K": [27, 27, 32, 100]}, "conductivity_over_relaxation_time_by_axis_1e18_per_ohm_m_s": {"best conducting": {"300 K": [25, 28, 67, 290], "600 K": [40, 42, 68, 290], "900 K": [61, 63, 80, 290]}, "second": {"300 K": [5.9, 5.0, 4.5, 15], "600 K": [8.9, 8.3, 5.5, 15], "900 K": [12, 12, 9.2, 16]}, "third": {"300 K": [2.3, 2.2, 1.8, 8.0], "600 K": [3.9, 3.8, 3.5, 8.4], "900 K": [6.2, 6.1, 5.6, 9.1]}}, "undoped_seebeck_coefficient_microvolt_per_K": {"300 K": -24, "600 K": -36, "900 K": -41}, "undoped_seebeck_coefficient_with_scattering_by_density_of_states_microvolt_per_K": {"300 K": -53, "600 K": -52, "900 K": -52}, "undoped_seebeck_coefficient_by_axis_microvolt_per_K": {"best conducting": {"300 K": -66, "600 K": -91, "900 K": -97}, "second": {"300 K": 132, "600 K": 164, "900 K": 163}, "third": {"300 K": 20, "600 K": 66, "900 K": 98}}, "undoped_conductivity_over_relaxation_time_1e18_per_ohm_m_s": {"300 K": 11, "600 K": 18, "900 K": 27}, "undoped_conductivity_over_relaxation_time_by_axis_1e18_per_ohm_m_s": {"best conducting": {"300 K": 25, "600 K": 40, "900 K": 61}, "second": {"300 K": 6.0, "600 K": 9.0, "900 K": 13}, "third": {"300 K": 2.3, "600 K": 3.9, "900 K": 6.2}}, "undoped_carriers_of_each_sign_per_cm3": {"300 K": 2.2e+19, "600 K": 4.8e+19, "900 K": 9.6e+19}, "fermi_level_above_the_conduction_band_bottom_eV": {"300 K": [0.09, 0.1, 0.2, 0.49], "600 K": [0.1, 0.11, 0.18, 0.49], "900 K": [0.12, 0.13, 0.17, 0.49]}, "conductivity_mass_in_electron_masses": {"300 K": [0.084, 0.086, 0.12, 0.27], "600 K": [0.11, 0.11, 0.13, 0.27], "900 K": [0.15, 0.15, 0.16, 0.27]}, "seebeck_mass_in_electron_masses": {"300 K": [0.33, 0.34, 0.46, 0.48], "600 K": [0.43, 0.44, 0.51, 0.6], "900 K": [0.53, 0.53, 0.56, 0.63]}, "highest_power_factor_over_relaxation_time_1e10_W_per_m_K2_s": {"300 K": 10, "600 K": 29, "900 K": 44}, "doping_at_that_power_factor_per_cm3": {"300 K": 3e+20, "600 K": 3e+20, "900 K": 4e+20}, "seebeck_coefficient_at_that_power_factor_microvolt_per_K": {"300 K": -44, "600 K": -79, "900 K": -86}, "overlap_of_these_bands_eV": 0.13}, "ground_state": {"method": "r²SCAN+rVV10", "program": "dft", "energy_above_hull_meV_per_atom": 58, "magnetic_order": "none"}, "notes_on_the_results": {"notes": ["The bands are r²SCAN's, corrected by a fit to HSE06's own levels at 38 k-points. Near the edges the fit misses a point that is left out of it by about 6 meV, on average.", "The bands have an overlap of 0.13 eV, against an overlap of 0.21 eV in r²SCAN with spin–orbit coupling. A narrow gap or an overlap can change much with the method, and these results with it. HSE06 was made self-consistent on a thin k-mesh, which can widen a narrow gap by about 0.05 eV.", "Within 0.3 eV of their bottom, the conduction bands have minima at a point near k = (0.01, 0.54, 0) (2 valleys, with one spin) and at a point near k = (0.01, 0.54, 0) (2 valleys, with one spin, 0.02 eV higher). Here k is in the reciprocal axes of the conventional cell. Valleys with a barrier of under 15 meV between them count as one. Where the coupling parts the spins, a valley that is named for a point may lie beside it.", "If the real crystal has a gap, even HSE06 may leave it too narrow or closed, since the structure was relaxed without one, which can move the bonds that set it.", "The undoped crystal's own electrons and holes change the coefficient by 10 μV/K or more up to 10¹⁹ per cm³ at 300 K, up to 10²⁰ at 600 K and up to 10²⁰ at 900 K, and the second set's often at heavier doping and lower temperature too. Those values hang on the overlap, and on giving electrons and holes the same relaxation time.", "The undoped values hang on the overlap, and the coefficient above all on the assumption that electrons and holes have the same relaxation time.", "The values without an axis are for grains of all orientations side by side. In so low a symmetry the axes are the conductivity's principal ones, which are found anew at each doping and temperature. It can conduct under 5% as well along the third as it does at best, so the coefficient there is of little use, and a few carriers of the other sign can set it.", "The highest power factor is sought among the dopings of 10¹⁷ to 10²¹ per cm³ that give the coefficient the carriers' own sign, and leave the Fermi level within 0.5 eV of the overlap. At 300, 600 and 900 K its coefficient is under 100 μV/K in size, so the carriers' own conduction of heat would leave a poor thermoelectric.", "The remaining notes are on the crystal's structure and ground state.", "Another structure of this formula, one from the Materials Project in space group P-3m1, whose strongest bonds, judged by their lengths, form layers, lies 35 meV per atom below the crystal.", "The ground state's bands, in r²SCAN+rVV10, touch or overlap only slightly, and that functional can close a real gap."]}, "run_times": {"this_property": ["r²SCAN single point, 2 runs (9 atoms): 6 s (32 k-points) and 22 s (144 k-points) on 4 vCPUs (AMD EPYC).", "r²SCAN single point with band energies, 3 runs (9 atoms, 100 k-points): from 12 s (bands at 60 k-points) to 16 s (bands at 112 k-points) on 16 vCPUs (AMD EPYC), summing to 42 s.", "r²SCAN single point with band energies (9 atoms, 100 k-points, bands at 14 k-points): 21 s on 4 vCPUs (AMD EPYC).", "r²SCAN+SOC single point with band energies, 13 runs (9 atoms, 72 k-points): from 21 s (bands at 8 k-points) to 66 s (bands at 107 k-points) on 16 vCPUs (AMD EPYC), summing to 11 min.", "Gaussian-process model of a hybrid's correction to the bands, 3 runs: 5 to 10 s each on 4 vCPUs (AMD EPYC), summing to 20 s.", "HSE06+SOC single point with band energies, 2 runs (9 atoms, 18 k-points, light settings): 4.1 min (bands at 12 k-points) and 7.1 min (bands at 18 k-points) on 16 vCPUs (AMD EPYC).", "BoltzTraP2, band interpolation and Boltzmann transport (9 atoms, 18 bands, 785 irreducible k-points): 47 s on 4 vCPUs (AMD EPYC).", "BoltzTraP2, band interpolation and search for valleys (9 atoms, 18 bands, 785 irreducible k-points): 33 s on 4 vCPUs (AMD EPYC).", "Together these used 6.2 vCPU-hours."]}}